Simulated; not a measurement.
{"formula": "EuFe4Sb12", "space_group": "Im-3", "property": "a calculation that gave no result", "of": {"calculation": "the vibrations' shifts with pressure"}, "method": {"name": "the vibrations' shifts with pressure, for the crystal as relaxed in r²SCAN", "program": "dft"}, "notes": ["The remaining notes are on the crystal's structure and ground state.", "r²SCAN puts Eu's filled 4f levels too high, which narrows the gap of a compound of divalent Eu or closes it, and its volume can be 5% too small. r²SCAN puts the magnetic metals Cr, Fe and Co too low in energy beside many of their compounds, so one that has been made can seem unstable, most of all where that element is among its competing phases.", "r²SCAN can give a metal moments that are too large, or that the real one lacks, and can choose the wrong order."], "caution": "The crystal's structure or ground state is in some doubt; see the notes after the results.", "structure": {"cell": {"a": 9.2}, "sites": [["Eu", "2a", 0, 0, 0], ["Fe", "8c", 0.25, 0.25, 0.25], ["Sb", "24g", 0, 0.1604, 0.3368]], "relaxed_in": "r²SCAN", "starting_structure": "a calculated one from the Open Quantum Materials Database"}, "ground_state": {"method": "r²SCAN", "program": "dft", "energy_above_hull_meV_per_atom": 40, "magnetic_order": "antiferromagnetic", "kind_of_order_is_decided_in_this_method": false}, "notes_on_the_results": {"notes": ["It was stopped before it finished.", "The remaining notes are on the crystal's structure and ground state.", "The magnetic order is undecided, since the lowest states are too close to rank with confidence."]}, "run_times": {"this_calculation": ["r²SCAN relaxation in a fixed cell, 3 runs (34 atoms, 128 k-points, spin-polarised): from 2.4 min (4 steps) to 2.7 min (3 steps) on 16 vCPUs (AMD EPYC), summing to 7.6 min.", "r²SCAN finite-difference Γ-point phonons with their ground state, unfinished (34 atoms, 128 k-points, spin-polarised): 6.7 h on 16 vCPUs (Intel Xeon).", "Together these used 109 vCPU-hours."]}}